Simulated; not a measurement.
{"formula": "RuPS", "space_group": "P2_1/c", "property": "shifts of the vibrations at Γ with pressure", "method": {"name": "harmonic modes at Γ, from force constants by perturbation theory in r²SCAN, in cells with 2% less and more volume, with the shape and atoms relaxed", "program": "The DFT code, with our own scripts for the modes and their slopes", "known_error": "In our tests on 14 insulators without moments, half of 62 measured slopes, all under 10 cm⁻¹ per GPa, were met within 0.4, and nine in ten within 1.1."}, "notes": ["A Grüneisen parameter is −d ln ν/d ln V, and a slope is that times the frequency over the bulk modulus, both at zero pressure and 0 K.", "Polar modes are taken at their transverse frequencies.", "In our tests, two codes' Grüneisen parameters differed by up to 0.15 for lines above 170 cm⁻¹, and mostly by up to 0.4 for those from 90 to 150, and none under 90 was compared.", "The cell's angles change too, so the axes' changes needn't add up to the volume's."], "caution": "The crystal's structure or ground state is in some doubt; see the notes after the results.", "structure": {"cell": {"a": 5.747, "b": 5.772, "c": 5.812, "beta": 110.7}, "sites": [["Ru", "4e", 0.226, 0.0023, 0.2073], ["P", "4e", 0.3489, 0.1216, 0.6278], ["S", "4e", 0.1646, 0.6211, 0.309]], "relaxed_in": "r²SCAN", "starting_structure": "a calculated one from the Materials Project"}, "values": {"highest_mode_slope_cm-1_per_GPa": 3.6, "highest_mode_gruneisen_parameter": 1.37, "least_gruneisen_parameter_of_modes_from_50_cm-1": 0.63, "modes": [{"frequency_cm-1": 178, "symmetry": "Bg", "allowed_in": "Raman", "gruneisen_parameter": 0.63, "slope_cm-1_per_GPa": 0.6, "kinetic_energy_and_motion": "Ru 65%, S 21%"}, {"frequency_cm-1": 183, "symmetry": "Ag", "allowed_in": "Raman", "gruneisen_parameter": 0.64, "slope_cm-1_per_GPa": 0.6, "kinetic_energy_and_motion": "Ru 61%, P 20%, S 19%"}, {"frequency_cm-1": 186, "symmetry": "Au", "allowed_in": "infrared", "gruneisen_parameter": 0.82, "slope_cm-1_per_GPa": 0.8, "kinetic_energy_and_motion": "Ru 88%"}, {"frequency_cm-1": 196, "symmetry": "Ag", "allowed_in": "Raman", "gruneisen_parameter": 0.7, "slope_cm-1_per_GPa": 0.7, "kinetic_energy_and_motion": "Ru 81%"}, {"frequency_cm-1": 199, "symmetry": "Bg", "allowed_in": "Raman", "gruneisen_parameter": 0.64, "slope_cm-1_per_GPa": 0.7, "kinetic_energy_and_motion": "Ru 76%"}, {"frequency_cm-1": 206, "symmetry": "Au", "allowed_in": "infrared", "gruneisen_parameter": 1.2, "slope_cm-1_per_GPa": 1.3, "kinetic_energy_and_motion": "Ru 79%"}, {"frequency_cm-1": 234, "symmetry": "Bu", "allowed_in": "infrared", "gruneisen_parameter": 1.94, "slope_cm-1_per_GPa": 2.5, "kinetic_energy_and_motion": "Ru 99%"}, {"frequency_cm-1": 272, "symmetry": "Ag", "allowed_in": "Raman", "gruneisen_parameter": 1.79, "slope_cm-1_per_GPa": 2.6, "kinetic_energy_and_motion": "Ru 90%"}, {"frequency_cm-1": 273, "symmetry": "Bg", "allowed_in": "Raman", "gruneisen_parameter": 1.78, "slope_cm-1_per_GPa": 2.6, "kinetic_energy_and_motion": "Ru 90%"}, {"frequency_cm-1": 289, "symmetry": "Au", "allowed_in": "infrared", "gruneisen_parameter": 1.56, "slope_cm-1_per_GPa": 2.4, "kinetic_energy_and_motion": "S 53%, P 36%"}, {"frequency_cm-1": 294, "symmetry": "Bg", "allowed_in": "Raman", "gruneisen_parameter": 0.98, "slope_cm-1_per_GPa": 1.6, "kinetic_energy_and_motion": "Ru 39%, P 36%, S 25%"}, {"frequency_cm-1": 296, "symmetry": "Ag", "allowed_in": "Raman", "gruneisen_parameter": 0.98, "slope_cm-1_per_GPa": 1.6, "kinetic_energy_and_motion": "P 47%, Ru 32%, S 22%"}, {"frequency_cm-1": 310, "symmetry": "Au", "allowed_in": "infrared", "gruneisen_parameter": 1.17, "slope_cm-1_per_GPa": 2.0, "kinetic_energy_and_motion": "P 46%, S 30%, Ru 25%"}, {"frequency_cm-1": 317, "symmetry": "Ag", "allowed_in": "Raman", "gruneisen_parameter": 1.02, "slope_cm-1_per_GPa": 1.8, "kinetic_energy_and_motion": "S 72%, P 23%; stretches Ru–S"}, {"frequency_cm-1": 319, "symmetry": "Bu", "allowed_in": "infrared", "gruneisen_parameter": 0.98, "slope_cm-1_per_GPa": 1.7, "kinetic_energy_and_motion": "S 50%, P 33%, Ru 17%"}, {"frequency_cm-1": 325, "symmetry": "Bg", "allowed_in": "Raman", "gruneisen_parameter": 1.19, "slope_cm-1_per_GPa": 2.1, "kinetic_energy_and_motion": "S 80%; stretches Ru–S"}, {"frequency_cm-1": 327, "symmetry": "Bu", "allowed_in": "infrared", "gruneisen_parameter": 1.29, "slope_cm-1_per_GPa": 2.3, "kinetic_energy_and_motion": "P 35%, S 33%, Ru 32%"}, {"frequency_cm-1": 346, "symmetry": "Ag", "allowed_in": "Raman", "gruneisen_parameter": 2.21, "slope_cm-1_per_GPa": 4.2, "kinetic_energy_and_motion": "P 69%, Ru 21%"}, {"frequency_cm-1": 347, "symmetry": "Bu", "allowed_in": "infrared", "gruneisen_parameter": 1.87, "slope_cm-1_per_GPa": 3.5, "kinetic_energy_and_motion": "P 73%, S 17%"}, {"frequency_cm-1": 349, "symmetry": "Au", "allowed_in": "infrared", "gruneisen_parameter": 1.91, "slope_cm-1_per_GPa": 3.6, "kinetic_energy_and_motion": "P 73%, Ru 18%"}, {"frequency_cm-1": 350, "symmetry": "Bg", "allowed_in": "Raman", "gruneisen_parameter": 2.08, "slope_cm-1_per_GPa": 4.0, "kinetic_energy_and_motion": "P 66%, S 21%"}, {"frequency_cm-1": 366, "symmetry": "Bg", "allowed_in": "Raman", "gruneisen_parameter": 1.49, "slope_cm-1_per_GPa": 3.0, "kinetic_energy_and_motion": "P 83%"}, {"frequency_cm-1": 368, "symmetry": "Ag", "allowed_in": "Raman", "gruneisen_parameter": 1.46, "slope_cm-1_per_GPa": 2.9, "kinetic_energy_and_motion": "P 79%"}, {"frequency_cm-1": 381, "symmetry": "Ag", "allowed_in": "Raman", "gruneisen_parameter": 1.93, "slope_cm-1_per_GPa": 4.0, "kinetic_energy_and_motion": "S 60%, P 39%; stretches P–S"}, {"frequency_cm-1": 388, "symmetry": "Bu", "allowed_in": "infrared", "gruneisen_parameter": 1.3, "slope_cm-1_per_GPa": 2.7, "kinetic_energy_and_motion": "P 61%, S 34%"}, {"frequency_cm-1": 392, "symmetry": "Au", "allowed_in": "infrared", "gruneisen_parameter": 1.24, "slope_cm-1_per_GPa": 2.6, "kinetic_energy_and_motion": "P 54%, S 40%"}, {"frequency_cm-1": 405, "symmetry": "Au", "allowed_in": "infrared", "gruneisen_parameter": 1.72, "slope_cm-1_per_GPa": 3.8, "kinetic_energy_and_motion": "S 51%, P 46%; stretches P–S"}, {"frequency_cm-1": 405, "symmetry": "Bu", "allowed_in": "infrared", "gruneisen_parameter": 1.76, "slope_cm-1_per_GPa": 3.9, "kinetic_energy_and_motion": "S 48%, P 46%; stretches P–S"}, {"frequency_cm-1": 422, "symmetry": "Ag", "allowed_in": "Raman", "gruneisen_parameter": 1.47, "slope_cm-1_per_GPa": 3.4, "kinetic_energy_and_motion": "S 88%; stretches Ru–S"}, {"frequency_cm-1": 436, "symmetry": "Bg", "allowed_in": "Raman", "gruneisen_parameter": 1.77, "slope_cm-1_per_GPa": 4.2, "kinetic_energy_and_motion": "S 58%, P 42%; stretches P–S"}, {"frequency_cm-1": 446, "symmetry": "Au", "allowed_in": "infrared", "gruneisen_parameter": 1.52, "slope_cm-1_per_GPa": 3.7, "kinetic_energy_and_motion": "S 79%; stretches Ru–S"}, {"frequency_cm-1": 447, "symmetry": "Bu", "allowed_in": "infrared", "gruneisen_parameter": 1.43, "slope_cm-1_per_GPa": 3.5, "kinetic_energy_and_motion": "S 78%; stretches Ru–S"}, {"frequency_cm-1": 481, "symmetry": "Bg", "allowed_in": "Raman", "gruneisen_parameter": 1.37, "slope_cm-1_per_GPa": 3.6, "kinetic_energy_and_motion": "S 73%, P 27%; stretches Ru–S"}], "bulk_modulus_GPa": 184, "percent_change_of_axes_for_1_percent_of_volume": {"a": 0.35, "b": 0.3, "c": 0.33}}, "ground_state": {"method": "r²SCAN", "program": "dft", "energy_above_hull_meV_per_atom": 92, "magnetic_order": "none"}, "notes_on_the_results": {"notes": ["A separate calculation of its harmonic spectrum, by frozen waves, found no imaginary mode at its own wavevectors.", "The remaining notes are on the crystal's structure and ground state.", "The crystal lies 92 meV per atom above another structure of this formula, one from our own calculations in space group P2_1/c too but with its atoms arranged differently.", "At its size, the gap in r²SCAN is typically 20 to 40% too narrow, by our tests, and can be under half the real one."]}, "run_times": {"this_property": ["r²SCAN relaxation in a fixed cell, 7 runs (12 atoms, 240 k-points): from 10 s (3 steps) to 17 s (6 steps) on 16 vCPUs (AMD EPYC), summing to 95 s.", "r²SCAN DFPT Γ-point phonons with their ground state, 3 runs (12 atoms, 150 k-points): 31 to 40 s each on 16 vCPUs, summing to 1.8 min.", "Together these used 54 vCPU-minutes."]}}